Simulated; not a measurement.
{"formula": "Sr3Sc2Bi4", "space_group": "C2/m", "property": "band gap", "method": {"name": "HSE06, without phonons or spin–orbit coupling, but for the values that name the coupling", "program": "dft", "known_error": "In our tests HSE06 closed several narrow gaps, of up to 0.3 eV, and an optical one of 0.75 eV. A zero can also be false where the real crystal has a lower symmetry."}, "values": {"band_gap_eV": 0.0, "band_gap_with_spin_orbit_eV": 0.0}, "structure": {"cell": {"a": 17.237, "b": 4.727, "c": 8.183, "beta": 110.68}, "sites": [["Sr", "2a", 0, 0, 0], ["Sr", "4i", 0.1258, 0, 0.5505], ["Sc", "4i", 0.3286, 0, 0.01], ["Bi", "4i", 0.2191, 0, 0.222], ["Bi", "4i", 0.4893, 0, 0.277]], "relaxed_in": "r²SCAN+rVV10", "starting_structure": "a calculated one from the Alexandria database"}, "ground_state": {"method": "r²SCAN+rVV10", "program": "dft", "energy_above_hull_meV_per_atom": 83, "band_gap_eV": 0.0, "band_gap_with_spin_orbit_eV": 0.0, "magnetic_order": "none"}, "notes_on_the_results": {"notes": ["When HSE06 is made self-consistent with spin–orbit coupling, there is still no gap."]}, "run_times": {"this_property": ["HSE06 single point with band energies (9 atoms, 72 k-points, bands at 4 k-points): 42 s on 16 vCPUs (Intel Xeon).", "r²SCAN+SOC single point with band energies (9 atoms, 96 k-points, with a search for the band edges over many further k-points): 44 s on 16 vCPUs (Intel Xeon).", "HSE06+SOC single point with band energies (9 atoms, 72 k-points, bands at 2 k-points): 4.0 min on 32 vCPUs (Intel Xeon).", "r²SCAN single point (9 atoms, 36 k-points): 13 s on 4 vCPUs (Intel Xeon).", "r²SCAN single point (9 atoms, 324 k-points): 6 s on 16 vCPUs (AMD EPYC).", "r²SCAN single point with band energies (9 atoms, 160 k-points, bands at 204 k-points): 15 s on 16 vCPUs (Intel Xeon).", "Together these used 2.6 vCPU-hours."]}}